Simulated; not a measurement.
{"formula": "Li3Sr2PaSe6", "space_group": "C2/m", "property": "refractive index and optical absorption", "method": {"name": "r²SCAN+rVV10 by independent particles, moved to HSE06's gap, without excitons, local fields, phonons or spin–orbit coupling", "program": "dft", "known_error": "In our tests on 54 crystals with direct gaps over 1.2 eV, it missed the refractive index measured below the gap by 3% on average, while Abbe numbers were about a quarter too high, and absorption near the edge was often only half the measured."}, "notes": ["If p, d or f levels of Pa form a band edge, spin–orbit coupling mixes them, which can brighten a weak or forbidden transition, though not one that parity forbids, and can shrink the spread between polarisations. r²SCAN+rVV10 misplaces the f levels of Pa, so the transitions from or to them are unreliable.", "The onsets share the error of HSE06's gap. In our three tests on gaps that end in an empty f level, HSE06 without spin–orbit coupling lay 0 to 1.1 eV above the measured optical gap.", "Coordinates of k are in the reciprocal axes of the conventional cell.", "The remaining notes are on the crystal's structure and ground state.", "Few compounds of Pa have been made, so a missing competing phase is likelier than usual.", "The gap in r²SCAN+rVV10 is typically 20 to 30% too narrow, by our tests.", "With spin–orbit coupling a gap in r²SCAN+rVV10 is usually too narrow, so it needn't be nearer the real one than the gap without."], "caution": "Some of these results are doubtful; see the notes after them.", "structure": {"cell": {"a": 7.309, "b": 12.975, "c": 6.817, "beta": 109.74}, "sites": [["Li", "2a", 0, 0, 0], ["Li", "4g", 0, 0.3631, 0], ["Sr", "4h", 0, 0.1706, 0.5], ["Pa", "2d", 0, 0.5, 0.5], ["Se", "4i", 0.2655, 0, 0.7475], ["Se", "8j", 0.2326, 0.3497, 0.7608]], "relaxed_in": "r²SCAN+rVV10", "starting_structure": "a calculated one from the Alexandria database"}, "values": {"refractive_index_at_long_wavelengths": 2.33, "electronic_permittivity": 5.41, "refractive_index_at_589_nm": 2.49, "refractive_index_at_589_nm_by_polarisation": {"along b": 2.48, "at 9° from a": 2.48, "nearly perpendicular to the ab plane": 2.49}, "birefringence_at_long_wavelengths": 0.007, "birefringence_at_589_nm": 0.015, "abbe_number": null, "onset_of_direct_absorption_at_1_per_μm_eV": 2.92, "onset_above_band_gap_eV": 0.17, "onset_of_direct_absorption_at_10_per_μm_eV": 3.19, "direct_absorption_at_589_nm_per_μm": 0, "efficiency_of_an_ideal_solar_cell_0.5_μm_thick_by_direct_absorption_percent": 5.3}, "ground_state": {"method": "r²SCAN+rVV10", "program": "dft", "energy_above_hull_meV_per_atom": 21, "magnetic_order": "none"}, "notes_on_the_results": {"notes": ["Every transition is moved up by 0.91 eV, which makes the least direct gap 2.75 eV, as in HSE06. That is also its band gap.", "The transition across r²SCAN+rVV10's least direct gap, at the zone-boundary point k = (0, 1, 0.5), is weak: its Kane energy 2|p|²/m is 0.03 eV, as a mean over polarisations. The first transition at that point whose mean Kane energy is 1 eV or more lies 2.28 eV higher.", "Some polarisation reaches 1 per μm at 2.89 eV, and at 3.04 eV all of them do, a spread of 0.16 eV. The first polarisation lies at 53° from a and the last nearly perpendicular to the bc plane, 29° apart. In between, the strongest absorption falls back to 1.7 per μm, at 2.96 eV.", "Up to 10 eV, the mean ε₂, smoothed by 0.1 eV, has peaks of 4.8 at 3.7 eV, 6.7 at 5.3 eV, 5.9 at 6.3 eV and 7.2 at 8.2 eV.", "The mean index rises by 0.1570 from 656 to 486 nm, for an Abbe number of 9.5, which doesn't count, since the crystal absorbs at or near those wavelengths.", "Sunlight (AM1.5G) offers 3.6 mA/cm² above the band gap of 2.75 eV, of which a film 500 nm thick on a mirror, with no reflection at its front, absorbs 2.3. With only the radiative loss of a perfect absorber with that gap, a film's efficiency would be 5.3%.", "Spin–orbit coupling, which is left out, narrows the least direct gap by 0.07 eV, and may move the onsets by as much."]}, "run_times": {"this_property": ["HSE06 single point with band energies (12 atoms, 36 k-points, bands at 5 k-points): 2.0 min on 16 vCPUs (Intel Xeon).", "r²SCAN+rVV10 single point with independent-particle optics (12 atoms, 60 k-points, 30-point k-mesh for the optics, 147 bands, k·p interpolation between the k-points): 1.7 min on 4 vCPUs (Intel Xeon).", "r²SCAN+rVV10 single point with independent-particle optics (12 atoms, 60 k-points, 1 k-point for the optics, 44 empty bands): 65 s on 4 vCPUs (Intel Xeon).", "Together these used 44 vCPU-minutes."]}}